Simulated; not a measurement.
{"formula": "YZrCu4Si4", "space_group": "P4/mmm", "property": "electric field gradients and quadrupole couplings", "method": {"name": "r²SCAN", "program": "dft", "known_error": "In our tests on 74 crystals, 83 quadrupole couplings of various elements lay typically 10% from the measured ones, and within 25% four times in five, though small ones can be far off."}, "notes": ["The gradients are for atoms at rest. Vzz is the tensor's principal value of largest size. A coupling is the size of eQVzz/h, for the isotope's tabulated quadrupole moment Q (Stone, IAEA, INDC(NDS)-0833, 2021). A site's number counts its element's sites in the structure's order."], "caution": "Some of these results are doubtful; see the notes after them.", "structure": {"cell": {"a": 3.866, "c": 9.962}, "sites": [["Y", "1a", 0, 0, 0], ["Zr", "1d", 0.5, 0.5, 0.5], ["Cu", "4i", 0, 0.5, 0.2536], ["Si", "2g", 0, 0, 0.3851], ["Si", "2h", 0.5, 0.5, 0.1179]], "relaxed_in": "r²SCAN", "starting_structure": "a calculated one, made by putting other elements into a structure from the Materials Project or the Crystallography Open Database and relaxing it with the learned potential PET-OMat"}, "values": {"sites": {"Y": {"Vzz_1e21_V_per_m2": 2.79, "asymmetry": 0.0}, "Zr": {"Vzz_1e21_V_per_m2": 0.19, "asymmetry": 0.0, "isotope": "91Zr", "quadrupole_coupling_size_MHz": 0.824, "highest_NQR_line_MHz": 0.247}, "Cu": {"Vzz_1e21_V_per_m2": -0.8, "asymmetry": 0.27, "Vzz_axis": "along c", "isotope": "63Cu", "quadrupole_coupling_size_MHz": 4.24, "highest_NQR_line_MHz": 2.14}, "Si1": {"Vzz_1e21_V_per_m2": 0.33, "asymmetry": 0.0}, "Si2": {"Vzz_1e21_V_per_m2": 1.93, "asymmetry": 0.0}}}, "ground_state": {"method": "r²SCAN", "program": "dft", "energy_above_hull_meV_per_atom": 12, "magnetic_order": "none"}, "notes_on_the_results": {"notes": ["By Löwdin's projections, Cu's d orbitals hold 9.69 electrons, and dxy + dx²−y² − (dxz + dyz)/2 − dz² is +0.02, with z along the axis of Vzz. These counts move charge from anions to cations, so they compare only between sites with like neighbours, and to about 0.03 electron. A positive imbalance makes Vzz more positive, but uneven p orbitals, which aren't counted, often outweigh it.", "At Y, Zr, Si1 and Si2, a coarser mesh of k-points may change the gradient by up to a quarter, or by 0.04 × 10²¹ V/m² where it is small."]}, "run_times": {"this_property": ["r²SCAN single point with electric field gradients (10 atoms, 2,700 k-points): 14 s on 16 vCPUs (AMD EPYC).", "r²SCAN single point with electric field gradients (10 atoms, 1,296 k-points): 29 s on 4 vCPUs (AMD EPYC).", "r²SCAN single point (10 atoms, 588 k-points): 17 s on 4 vCPUs (AMD EPYC).", "Together these used 6.8 vCPU-minutes."]}}